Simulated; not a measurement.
{"formula": "RbNa3Pa4O12", "space_group": "Im-3", "property": "relaxed structure and formation energy", "method": {"name": "r²SCAN", "program": "dft", "known_error": "On compounds of Pa to Cm in our tests, with or without rVV10, it missed over 50 measured formation enthalpies by 0.07 to 0.08 eV per atom and 147 volumes by 2.2% on average. Its competing phases and elements may have used any of our builds. Put on one zero, their energies agreed within 0.13 meV per atom in nine of ten, but about one magnetic run in fifty ended in another state."}, "notes": ["A learned potential took the relaxation's first steps, and DFT finished it. No distortion of lower symmetry was looked for, except any that an order of spins or orbitals brings, so the crystal may be unstable against one.", "The values with spin–orbit coupling rest on a further run, with no atom moved. All the others leave it out. With Pa to Cm we haven't tested the coupling's effect on the formation energy against measurement, and it can differ much between functionals and between programs.", "The hull is built from a list of measured and predicted phases of these elements, in the same method. Most of those were relaxed by a learned potential and then loosely by DFT, which in a few left the potential's cell as it was.", "In our tests the cohesive energies of Th to Cm missed by up to 1 eV per atom.", "The formation energy is relative to bcc Rb, bcc Na, tetragonal Pa and O₂ molecules.", "Our list of phases has no other structure of this formula, so none was compared.", "Few compounds of Pa have been made, so a missing competing phase is likelier than usual.", "Protactinium has no stable isotope, so this crystal is radioactive.", "Where empty 5f levels set the gap, that in r²SCAN can be far narrower than a hybrid functional's, and we haven't tested it against measurement.", "With spin–orbit coupling a gap in r²SCAN is usually too narrow, so it needn't be nearer the real one than the gap without."], "values": {"formation_energy_eV_per_atom": -3.313, "energy_above_hull_meV_per_atom": 15, "cohesive_energy_eV_per_atom": 6.49, "band_gap_eV": 3.43, "gap_is_direct": false, "least_direct_gap_eV": 3.62, "density_g_per_cm3": 6.99, "volume_Å3_per_atom": 15.1, "magnetic_order": "none", "formation_energy_with_spin_orbit_eV_per_atom": -3.335, "band_gap_with_spin_orbit_eV": 2.83, "least_direct_gap_with_spin_orbit_eV": 3.0, "dimensions_of_bonding": 3, "is_polar": false, "nearest_neighbours_Å": {"Pa–O": 2.19, "Na–O": 2.43, "Rb–O": 3.01}, "neighbours": {"Rb": "12 O at 3.01 Å [RbO₁₂ icosahedron]", "Na": "8 O (4 at 2.43 and 4 at 3.07 Å) [distorted NaO₈ cube; 4 more O at 3.54 Å]", "Pa": "6 O at 2.19 Å [PaO₆ octahedron]", "O": "2 Pa at 2.19 Å (151° apart), 2 Na at 2.43 and 3.07 Å and 1 Rb at 3.01 Å"}, "shortest_distances_of_other_pairs_Å": {"Rb–Pa": 3.66, "Na–Pa": 3.66}, "lowest_mixture_of_other_formulas": [{"formula": "NaPa3O8", "space_group": "C2/m", "share_of_atoms": 0.45, "formation_energy_eV_per_atom": -3.708, "structure_is_from": "our own calculations"}, {"formula": "Na3PaO4", "space_group": "Fmmm", "share_of_atoms": 0.3, "formation_energy_eV_per_atom": -2.733, "structure_is_by_analogy": true}, {"formula": "RbPaO3", "space_group": "Pm-3m", "share_of_atoms": 0.25, "formation_energy_eV_per_atom": -3.357, "structure_is_from": "the Materials Project"}], "energy_above_that_mixture_meV_per_atom": 15}, "structure": {"cell": {"a": 8.453}, "sites": [["Rb", "2a", 0, 0, 0], ["Na", "6b", 0, 0.5, 0.5], ["Pa", "8c", 0.25, 0.25, 0.25], ["O", "24g", 0, 0.2009, 0.2938]], "relaxed_in": "r²SCAN", "before_relaxation": {"source": "a calculated one from the Alexandria database", "space_group": "Im-3", "cell": {"a": 8.523}, "sites": [["Rb", "2a", 0, 0, 0], ["Na", "6b", 0, 0.5, 0.5], ["Pa", "8c", 0.25, 0.25, 0.25], ["O", "24g", 0, 0.2039, 0.2915]]}}, "notes_on_the_results": {"notes": ["Through its 8 O, Na shares edges with 4 Na and 8 Pa. Through its 6 O, Pa shares edges with 6 Na, and corners with 6 Pa (Pa–O–Pa 151°). That count leaves out Rb.", "No moments survive from a start with parallel spins.", "The band gap is indirect, from Γ to H. The least direct gap lies at Γ."]}, "run_times": {"relaxation_and_ground_state": ["The learned potential PET-MAD, first guess at the structure, which DFT may not use (20 atoms): 19 s on 4 vCPUs (AMD EPYC).", "r²SCAN single point, 3 runs (20 atoms): from 7 s (3×3×3 k-mesh) to 23 s (5×5×5 k-mesh) on 4 vCPUs (Intel Xeon), summing to 48 s.", "r²SCAN relaxation (20 atoms, 32 k-points, 6 steps): 36 s on 4 vCPUs (Intel Xeon).", "r²SCAN single point with band energies, 2 runs (20 atoms, 32 k-points): 10 s (bands at 4 k-points) and 35 s (bands at 22 k-points) on 4 vCPUs (Intel Xeon).", "r²SCAN+SOC single point with band energies, 2 runs (20 atoms, 3×3×3 k-mesh): 11 s (with a search for the band edges over many further k-points) and 13 s (bands at 8 k-points) on 16 vCPUs (Intel Xeon).", "Together these used 16 vCPU-minutes."]}}